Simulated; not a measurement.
{"formula": "Ca2MnPt3Ge4", "space_group": "P-4m2", "property": "surface energy and work function", "of": {"face": "(0 0 1)", "terminations": ["half a plane of Ca, with Ge at 1.21 Å beneath it as cut", "half a plane of Ca, with Pt at 1.28 Å beneath it as cut"]}, "method": {"name": "r²SCAN on a slab", "program": "dft", "known_error": "In our r²SCAN tests on four faces of Fe and Ni, work functions were 0.25 to 1.0 eV too low, and Fe's mean surface energy matched measurement; other magnets' are untested."}, "notes": ["The slab was started in the crystal's magnetic order, and no other was tried at the face.", "The surface stress is rough: in our test on one face of a metal, it went from 0.8 to 1.9 N/m with the mesh and the thickness.", "The moments are sizes, for each element's outermost atoms, however deep those lie. Each is within a sphere whose radius is about 0.4 of its atom's shortest bond, so a change in that bond at the face changes the value by that alone.", "The cut leaves half of one plane on each side, and a face that ends in a whole plane can have very different values.", "The cut breaks 22.3 Ca–Ge (3.23 to 3.36 Å), 16.7 Ca–Pt (3.26 to 3.37 Å), 5.6 Ca–Mn (3.37 Å) and 5.6 Pt–Ge (2.49 Å) bonds per nm², for the two new faces together.", "The slab's two sides differ, so its energy and stress are their means, and any pair of numbers is in the order of the terminations.", "The slab is bare and stoichiometric. A learned potential (PET-OMat) chose its cut and starting positions, from which r²SCAN relaxed it, with its middle held. A reconstruction may have been missed, and no other thickness was tried.", "The values leave out spin–orbit coupling.", "The remaining notes are on the crystal's structure and ground state.", "r²SCAN can give a metal moments that are too large, or that the real one lacks, and can choose the wrong order."], "caution": "The crystal's structure or ground state is in some doubt; see the notes after the results.", "values": {"mean_surface_energy_J_per_m2": 1.24, "work_function_eV": [2.33, 2.59], "mean_tensile_surface_stress_averaged_over_directions_N_per_m": -0.7, "outer_atoms_move_out_from_slab_middle_A": [{"Ca": -0.45}, {"Ca": -0.4}], "moment_within_spheres_of_topmost_atoms_μB": [{"Mn": 3.59}, {"Mn": 3.59}], "their_moment_within_spheres_in_the_crystal_μB": [{"Mn": 3.72}, {"Mn": 3.72}]}, "structure": {"cell": {"a": 4.236, "c": 10.479}, "sites": [["Ca", "2g", 0, 0.5, 0.2508], ["Mn", "1a", 0, 0, 0], ["Pt", "1b", 0.5, 0.5, 0], ["Pt", "2g", 0, 0.5, 0.6273], ["Ge", "1c", 0.5, 0.5, 0.5], ["Ge", "1d", 0, 0, 0.5], ["Ge", "2g", 0, 0.5, 0.8646]], "relaxed_in": "r²SCAN", "starting_structure": "a calculated one from the Alexandria database", "slab": {"atoms": 20, "thickness_A": 10.5, "surface_cell": {"a": 5.99, "b": 5.99, "gamma": 90.0}}}, "ground_state": {"method": "r²SCAN", "program": "dft", "energy_above_hull_meV_per_atom": 20, "magnetic_order": "ferromagnetic", "kind_of_order_is_decided_in_this_method": false}, "notes_on_the_results": {"notes": ["Another cut of this face gives 1.3 J/m², as the mean of its two sides.", "The remaining notes are on the crystal's structure and ground state.", "The magnetic order is undecided, since the lowest states are too close to rank with confidence."]}, "run_times": {"this_property": ["The learned potential PET-OMat, first guess at the structure, which DFT may not use (10 atoms): 9 s on 4 vCPUs (AMD EPYC).", "The learned potential PET-OMat, screening and relaxations of candidate slabs, 3 runs (at most 96 atoms): from 28 s (1 face) to 2.1 min (13 faces) on 16 vCPUs (Intel Xeon), summing to 3.1 min.", "r²SCAN relaxation in a fixed cell, 4 runs (spin-polarised, cell with vacuum): from 46 s (10 atoms, 81 k-points, 4 steps) to 7.4 min (50 atoms, 21 k-points, 7 steps) on 16 vCPUs (Intel Xeon), summing to 12 min.", "r²SCAN single point, 8 runs (spin-polarised): from 60 s (10 atoms, 1,248 k-points) to 5.7 min (50 atoms, 50 k-points, cell with vacuum) on 16 vCPUs (Intel Xeon), summing to 19 min.", "Together these used 9.0 vCPU-hours.", "These runs were for 4 cuts of its faces together."]}}